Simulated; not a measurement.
{"formula": "C16H12CoN2O6", "space_group": "P2_1/c", "property": "magnetic ground state among collinear orders", "method": {"name": "r²SCAN+rVV10", "program": "dft", "known_error": "On insulators without a U in our tests, it told rightly whether a magnet has a net moment or is an antiferromagnet in 124 of 135, missed measured ordered moments by 0.4 μB on average, and gave an order to 9 of 22 that really have none. Its competing phases and elements may have used any of our builds. Put on one zero, their energies agreed within 0.13 meV per atom in nine of ten, but about one magnetic run in fifty ended in another state."}, "notes": ["The moments are spins alone, and a site's is that within a sphere whose radius is about 0.4 of its atom's shortest bond.", "A label such as O3 counts that element's sites, in the structure's order.", "Without a U, the gap in r²SCAN+rVV10 of a compound with moments on an open d shell can be several times too narrow."], "caution": "Some of these results are doubtful; see the notes after them.", "values": {"magnetic_order": "ferromagnetic", "kind_of_order_is_decided_in_this_method": false, "net_moment_μB_per_formula_unit": 3.0, "magnetisation_T": 0.097, "site_moments_μB": {"Co": 2.57, "O3": 0.04}, "list_of_orders": [{"order": "spins opposed in none of the Co–Co pairs at 4.90 Å, none at 7.22 Å and all at 15.19 Å", "energy_meV_per_magnetic_atom": 0.0}, {"order": "parallel spins", "energy_meV_per_magnetic_atom": 0}, {"order": "spins opposed in half of the Co–Co pairs at 4.90 Å, none at 7.22 Å and none at 15.19 Å", "energy_meV_per_magnetic_atom": 1.2}, {"order": "spins opposed in half of the Co–Co pairs at 4.90 Å, none at 7.22 Å and all at 15.19 Å", "energy_meV_per_magnetic_atom": 1.2}, {"order": "spins opposed in all of the Co–Co pairs at 4.90 Å, none at 7.22 Å and all at 15.19 Å", "energy_meV_per_magnetic_atom": 2.6}]}, "structure": {"cell": {"a": 15.193, "b": 6.618, "c": 7.222, "beta": 95.13}, "sites": [["N", "4e", 0.4655, 0.2153, 0.7874], ["H", "4e", 0.0293, 0.1425, 0.3968], ["H", "4e", 0.0706, 0.1297, 0.6039], ["H", "4e", 0.2063, 0.0893, 0.9001], ["H", "4e", 0.2235, 0.0544, 0.3687], ["H", "4e", 0.36, 0.1031, 0.0562], ["H", "4e", 0.376, 0.043, 0.5314], ["Co", "2a", 0, 0, 0], ["C", "4e", 0.1175, 0.7437, 0.2723], ["C", "4e", 0.207, 0.7334, 0.3732], ["C", "4e", 0.2446, 0.5474, 0.4266], ["C", "4e", 0.2541, 0.588, 0.9111], ["C", "4e", 0.3293, 0.539, 0.5137], ["C", "4e", 0.3385, 0.5937, 0.0003], ["C", "4e", 0.3763, 0.7191, 0.5498], ["C", "4e", 0.4636, 0.7144, 0.6394], ["O", "4e", 0.0617, 0.2198, 0.4967], ["O", "4e", 0.0677, 0.5867, 0.2667], ["O", "4e", 0.0949, 0.5922, 0.6955]], "relaxed_in": "r²SCAN+rVV10", "starting_structure": "a measured one from the Crystallography Open Database"}, "ground_state": {"method": "r²SCAN+rVV10", "program": "dft", "energy_above_hull_meV_per_atom": 214}, "notes_on_the_results": {"notes": ["By their coarse meshes of k-points, the list's energies can be several meV off.", "The magnetic order is undecided, since the lowest states are too close to rank with confidence. One of them has opposed spins and no net moment, and the values are for another.", "This is the lowest state found from 11 collinear starts. The list's distances and energies, per Co, are from rougher runs with fewer k-points, on the structure relaxed from parallel spins. With the full k-points, and relaxed only where that promised a gain, the best other state lies within 0.1 meV per Co of it. In the rougher runs, an opposed order at +2.6 meV per Co has a gap in r²SCAN+rVV10 that is 0.17 eV wider than parallel spins'. The list leaves out further states, from +1.2 up."]}}